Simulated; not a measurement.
{"formula": "C4H8Cl4N3O2P3", "space_group": "Cc", "property": "electric field gradients and quadrupole couplings", "method": {"name": "r²SCAN+rVV10", "program": "dft", "known_error": "In our tests on 74 crystals, 83 quadrupole couplings of various elements lay typically 10% from the measured ones, and within 25% four times in five, though small ones can be far off."}, "notes": ["The gradients are for atoms at rest. Vzz is the tensor's principal value of largest size. A coupling is the size of eQVzz/h, for the isotope's tabulated quadrupole moment Q (Stone, IAEA, INDC(NDS)-0833, 2021). A site's number counts its element's sites in the structure's order.", "Our tests had no ²H, and no ¹⁴N in a molecule. Where water or a CH₃, NH₃ or NH₄ group turns, a measured coupling is an average, and can be far smaller.", "The remaining notes are on the crystal's structure and ground state.", "In a crystal of molecules, the gap in r²SCAN+rVV10 was typically 35 to 45% narrower than by G₀W₀ in our tests."], "caution": "Some of these results are doubtful; see the notes after them.", "structure": {"cell": {"a": 14.617, "b": 5.993, "c": 15.366, "beta": 109.48}, "sites": [["C", "4a", 0, 0.0745, 0], ["C", "4a", 0.0163, 0.1756, 0.5015], ["C", "4a", 0.0461, 0.2637, 0.6001], ["C", "4a", 0.4249, 0.2069, 0.942], ["H", "4a", -0.006, 0.2151, 0.6337], ["H", "4a", 0.0506, 0.4455, 0.601], ["H", "4a", 0.0661, 0.1643, 0.037], ["H", "4a", 0.074, 0.2083, 0.4725], ["H", "4a", 0.1169, 0.1983, 0.6415], ["H", "4a", 0.3659, 0.227, 0.9703], ["H", "4a", 0.4375, 0.0299, 0.935], ["H", "4a", 0.4439, 0.3826, 0.53], ["P", "4a", 0.1918, 0.2616, 0.2995], ["P", "4a", 0.2783, 0.2622, 0.1659], ["P", "4a", 0.3752, 0.4479, 0.3359], ["O", "4a", 0.3919, 0.2932, 0.8477], ["O", "4a", 0.47, 0.3406, 0.4055], ["N", "4a", 0.1855, 0.2226, 0.1952], ["N", "4a", 0.2846, 0.3778, 0.3666], ["N", "4a", 0.3702, 0.3807, 0.2344], ["Cl", "4a", 0.0722, 0.4281, 0.2983], ["Cl", "4a", 0.171, 0.0339, 0.8528], ["Cl", "4a", 0.2356, 0.4295, 0.0451], ["Cl", "4a", 0.3175, 0.0326, 0.6254]], "relaxed_in": "r²SCAN+rVV10", "starting_structure": "a measured one from the Crystallography Open Database"}, "values": {"sites": {"C1": {"Vzz_1e21_V_per_m2": 5.24, "asymmetry": 0.17}, "C2": {"Vzz_1e21_V_per_m2": -0.56, "asymmetry": 0.36}, "C3": {"Vzz_1e21_V_per_m2": 0.93, "asymmetry": 0.15}, "C4": {"Vzz_1e21_V_per_m2": 5.3, "asymmetry": 0.16}, "H1": {"Vzz_1e21_V_per_m2": 2.74, "asymmetry": 0.04, "isotope": "2H", "quadrupole_coupling_size_MHz": 0.189, "highest_NQR_line_MHz": 0.144}, "H2": {"Vzz_1e21_V_per_m2": 2.8, "asymmetry": 0.04, "isotope": "2H", "quadrupole_coupling_size_MHz": 0.193, "highest_NQR_line_MHz": 0.147}, "H3": {"Vzz_1e21_V_per_m2": 2.73, "asymmetry": 0.07, "isotope": "2H", "quadrupole_coupling_size_MHz": 0.189, "highest_NQR_line_MHz": 0.145}, "H4": {"Vzz_1e21_V_per_m2": 2.68, "asymmetry": 0.01, "isotope": "2H", "quadrupole_coupling_size_MHz": 0.185, "highest_NQR_line_MHz": 0.139}, "H5": {"Vzz_1e21_V_per_m2": 2.8, "asymmetry": 0.03, "isotope": "2H", "quadrupole_coupling_size_MHz": 0.193, "highest_NQR_line_MHz": 0.147}, "H6": {"Vzz_1e21_V_per_m2": 2.64, "asymmetry": 0.08, "isotope": "2H", "quadrupole_coupling_size_MHz": 0.182, "highest_NQR_line_MHz": 0.14}, "H7": {"Vzz_1e21_V_per_m2": 2.67, "asymmetry": 0.09, "isotope": "2H", "quadrupole_coupling_size_MHz": 0.185, "highest_NQR_line_MHz": 0.143}, "H8": {"Vzz_1e21_V_per_m2": 2.6, "asymmetry": 0.07, "isotope": "2H", "quadrupole_coupling_size_MHz": 0.18, "highest_NQR_line_MHz": 0.138}, "P1": {"Vzz_1e21_V_per_m2": -5.27, "asymmetry": 0.86}, "P2": {"Vzz_1e21_V_per_m2": -5.63, "asymmetry": 0.86}, "P3": {"Vzz_1e21_V_per_m2": 3.36, "asymmetry": 0.38}, "O1": {"Vzz_1e21_V_per_m2": 15.3, "asymmetry": 0.77, "isotope": "17O", "quadrupole_coupling_size_MHz": 9.48, "highest_NQR_line_MHz": 2.6}, "O2": {"Vzz_1e21_V_per_m2": 15.1, "asymmetry": 0.79, "isotope": "17O", "quadrupole_coupling_size_MHz": 9.35, "highest_NQR_line_MHz": 2.56}, "N1": {"Vzz_1e21_V_per_m2": 5.87, "asymmetry": 0.3, "isotope": "14N", "quadrupole_coupling_size_MHz": 2.9, "highest_NQR_line_MHz": 2.4}, "N2": {"Vzz_1e21_V_per_m2": 5.71, "asymmetry": 0.27, "isotope": "14N", "quadrupole_coupling_size_MHz": 2.82, "highest_NQR_line_MHz": 2.31}, "N3": {"Vzz_1e21_V_per_m2": 5.63, "asymmetry": 0.22, "isotope": "14N", "quadrupole_coupling_size_MHz": 2.78, "highest_NQR_line_MHz": 2.24}, "Cl1": {"Vzz_1e21_V_per_m2": 28.5, "asymmetry": 0.04, "Vzz_axis": "towards a neighbouring P", "isotope": "35Cl", "quadrupole_coupling_size_MHz": 56.4, "highest_NQR_line_MHz": 28.2}, "Cl2": {"Vzz_1e21_V_per_m2": 28.1, "asymmetry": 0.03, "Vzz_axis": "towards a neighbouring P", "isotope": "35Cl", "quadrupole_coupling_size_MHz": 55.5, "highest_NQR_line_MHz": 27.8}, "Cl3": {"Vzz_1e21_V_per_m2": 28.1, "asymmetry": 0.02, "Vzz_axis": "towards a neighbouring P", "isotope": "35Cl", "quadrupole_coupling_size_MHz": 55.5, "highest_NQR_line_MHz": 27.8}, "Cl4": {"Vzz_1e21_V_per_m2": 28.2, "asymmetry": 0.01, "Vzz_axis": "towards a neighbouring P", "isotope": "35Cl", "quadrupole_coupling_size_MHz": 55.7, "highest_NQR_line_MHz": 27.8}}}, "ground_state": {"method": "r²SCAN+rVV10", "program": "dft", "energy_above_hull_meV_per_atom": 176, "magnetic_order": "none"}, "notes_on_the_results": {"notes": ["By Löwdin's projections, Cl1's p orbital along the axis of Vzz holds 1.42 electrons, and the two across it 1.92 each on average; Cl3's p orbital along the axis of Vzz holds 1.42 electrons, and the two across it 1.92 each on average; Cl4's p orbital along the axis of Vzz holds 1.43 electrons, and the two across it 1.92 each on average. These counts move charge from anions to cations, so they compare only between sites with like neighbours, and to about 0.03 electron. In our tests such counts followed large changes of a gradient, but not always those of about 10%.", "Where the asymmetry is near 1, Vzz's sign and axis say little."]}, "run_times": {"this_property": ["r²SCAN+rVV10 single point with electric field gradients (48 atoms, 100 k-points): 59 s on 16 vCPUs (Intel Xeon).", "r²SCAN+rVV10 single point (48 atoms, 100 k-points): 75 s on 16 vCPUs (Intel Xeon).", "Together these used 36 vCPU-minutes."]}}